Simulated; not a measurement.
{"formula": "Sr2NiIrO6", "space_group": "P1", "property": "quasiparticle band gap", "method": {"name": "G₀W₀ from r²SCAN, without phonons or spin–orbit coupling", "program": "VASP 6.6.1", "known_error": "In our tests on 16 magnetic insulators of 3d metals, G₀W₀ from r²SCAN missed the measured gap, mostly an optical one, by 0.35 eV on average and by 1.1 at worst, and was usually too narrow."}, "notes": ["The d orbitals of Ni are filled as in the ground state, but neither r²SCAN nor G₀W₀ has a U.", "Whether the gap is direct is judged in the zone of the magnetic cell, which is twice as large as the crystal's primitive cell and folds its bands.", "Spin–orbit coupling on Ir could move the gap by tenths of an eV or more, either way.", "VASP gives the quasiparticle levels, in the ground state's magnetic order, and our own scripts extrapolate them in k-points and basis and interpolate them between k-points.", "The remaining notes are on the crystal's structure and ground state.", "The crystal's structure is within 0.1 Å of space group C2/m.", "The magnetic orders were compared without spin–orbit coupling, which is strong on Ir, and can change which is lowest.", "r²SCAN+U can choose the wrong magnetic order, or give one to a crystal that really has none."], "caution": "Some of these results are doubtful; see the notes after them.", "values": {"band_gap_eV": 1.39, "gap_type": "indirect, but nearly direct", "least_direct_gap_eV": 1.43, "numerical_error_eV": 0.1, "band_gap_with_spin_orbit_eV": null, "band_gap_in_r²SCAN_eV": 0.83, "quasiparticle_weight_at_valence_top": 0.63, "quasiparticle_weight_at_conduction_bottom": 0.68}, "structure": {"cell": {"a": 5.537, "b": 5.543, "c": 5.561, "alpha": 60.83, "beta": 60.2, "gamma": 60.16}, "sites": [["Sr", "1a", 0, 0, 0], ["Sr", "1a", 0.5004, 0.4941, 0.5048], ["Ni", "1a", 0.2497, 0.2453, 0.2543], ["Ir", "1a", 0.7504, 0.746, 0.7533], ["O", "1a", 0.0224, 0.4798, 0.9661], ["O", "1a", 0.471, 0.0178, 0.547], ["O", "1a", 0.5072, 0.9354, 0.05], ["O", "1a", 0.5417, 0.4705, 0.9613], ["O", "1a", 0.9647, 0.0182, 0.5382], ["O", "1a", 0.9933, 0.5645, 0.4502]], "relaxed_in": "r²SCAN+U (U = 2.4 eV on Ni)", "starting_structure": "a calculated one from the Materials Project"}, "ground_state": {"method": "r²SCAN+U", "program": "our DFT code", "energy_above_hull_meV_per_atom": 0, "band_gap_eV": 0.83, "band_gap_with_spin_orbit_eV": 0.64, "magnetic_order": "antiferromagnetic"}, "notes_on_the_results": {"notes": ["Other k-points, in another valley or along a flat band, lie so near an edge in energy that whether the gap is direct is too close to tell.", "By their charge within the atoms' spheres, at the nearest k-points that were calculated, the states at the top are 44% Ni d and 34% O p, and those at the bottom 48% Ir d and 26% O p. In these runs r²SCAN's own gap is 0.83 eV, and these two states lie 1.01 eV apart in it. The electrons' permittivity ε∞, in the RPA on r²SCAN's orbitals, is 7.9 on the finest mesh, and 6.5 on the one before. The quasiparticles' weights Z are 0.63 at the top and 0.68 at the bottom.", "Convergence: meshes of 4 and 8 k-points, with the screening and the empty bands cut off at 100 eV, put the two edge states 1.54 eV apart. Extrapolating the mesh changes that by −0.03 eV, and extrapolating the basis by −0.13 eV. These steps are numerical, and only their sum is G₀W₀'s gap. The basis's effect was found on a coarse mesh, with cutoffs of up to 340 eV, and carried to these states by a fit on their orbitals. The gap's numerical error is about ±0.10 eV, mostly from the k-mesh.", "With spin–orbit coupling and the spins along c, the gap is 1.12 eV. The shifts are those of like states in self-consistent r²SCAN+U, at the edges' k-points and others near them in energy. That run has a U of 4 eV, starts from the collinear filling of the d orbitals, and tries no other. These values with the coupling are unsure, since on Ir the coupling may be strong enough to reorder a shell or to bring another level to the gap, which such shifts would miss.", "The remaining notes are on the crystal's structure and ground state.", "The crystal's relaxation began in space group I4/m with 10 atoms in the primitive cell, and didn't keep that symmetry."]}, "run_times": {"this_property": ["Our DFT code, r²SCAN+U single point with band energies (20 atoms, 256 k-points, bands at 1 k-point, spin-polarised): 84 s on 16 vCPUs (AMD EPYC)."]}}